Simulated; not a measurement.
{"material": "amorphous B₀.₆Al₀.₄O₁.₅ on GaN", "family": "amorphous insulators on GaN and silicon carbide", "design": {"channel": "GaN", "host": "B", "guest": "Al", "share": 0.4, "nitrogen": 0}, "what": "one periodic stack of amorphous B₀.₆Al₀.₄O₁.₅ and GaN(0001), with two interfaces", "formula": "Al22Ga120B32H18N120O90", "method": "Quenched from the melt with the learned potential PET-MAD, and partly relaxed in r²SCAN with the channel's inner planes held. The barriers use this stack's line-up, HSE06 edges for the channel, and dielectric-dependent PBE0 edges for the vibrating glass. The channel is two mirrored halves, whose backs are capped with hydrogen and face each other across a gap.", "check_against_measurements": {"summary": "Barriers for holes were compared with 18 photoemission values from three groups, mostly of simple oxides on GaN. A change of insulator within one group's values was 0.63 eV off, against 1.03 eV for predicting no change, but among the metal oxides alone it was hardly better than predicting no change. Barriers for electrons failed the same check (1.6 eV off, no better than no change), and oxynitrides, the interface's own dipole and the other properties are unchecked.", "properties": {"barrier for holes": {"bar": "missed, with an error in a change of 0.63 eV, where 0.5 was allowed and predicting no change gives 1.03", "least_change_taken_as_resolved": "0.65 eV"}}, "failed": {"barrier for electrons": "an error in a change of 1.63 eV, against a bar of 0.50 and 1.60 for predicting no change"}}, "known_limit": "Against 12 measured cases on GaN and SiC, ten of this method's conduction edges were within about 0.8 eV, as often high as low. MgO's was about 3 eV too low, and that of an oxide of Al and Ti 1.5 eV too high. So a change in the barrier for electrons between insulators was no better than predicting none.", "caveats": ["By our own rule, a cell is partly crystallised if its cations' strongest Bragg peak is over half a perfect crystal's. Glassy ones have 0.15 to 0.4 of it, and some lie between.", "The hybrid's gaps of these glasses can miss those of real films by about 2 eV either way. Silica's is 9.9 eV against a measured 8.9 (Afanas'ev and Stesmans, 2000), and MgO's barriers on GaN are 2.3 eV for holes and 0.1 for electrons, against a measured 1.2 and 2.8 (Supardan and colleagues, 2019)."], "quench_ps": 13.8, "partly_crystallised": false, "strongest_bragg_peak_of_the_cations": 0.154, "barriers_ev": {"electrons": 4.139, "holes": 1.527}, "r2scan_gap_at_one_k_point_ev": 1.092, "largest_force_left_ev_angstrom": 0.077, "structure_from_learned_potential": {"lattice_angstrom": [[9.567, 5.524, 0.0], [-9.567, 5.524, 0.0], [0.0, 0.0, 48.165]], "sites_fractional": [["Ga", 0.0038, 0.5015, 0.581], ["Ga", 0.1667, 0.8386, 0.5833], ["Ga", 0.0021, 0.0001, 0.5814], ["Ga", 0.1662, 0.3344, 0.5823], ["Ga", 0.3296, 0.6715, 0.5815], ["Ga", 0.3504, 0.179, 0.5842], ["Ga", 0.5089, 0.5239, 0.5823], ["Ga", 0.656, 0.8177, 0.5824], ["Ga", 0.5096, 0.0073, 0.5827], ["Ga", 0.6717, 0.3454, 0.581], ["Ga", 0.8444, 0.6718, 0.5815], ["Ga", 0.8306, 0.1659, 0.5796], ["N", 0.1657, 0.6723, 0.5684], ["N", 0.3402, 0.0059, 0.5711], ["N", 0.1748, 0.1703, 0.5711], ["N", 0.3321, 0.5025, 0.5698], ["N", 0.5001, 0.836, 0.5693], ["N", 0.5064, 0.351, 0.5693], ["N", 0.6803, 0.6707, 0.5672], ["N", 0.827, 0.9937, 0.57], ["N", 0.6692, 0.1764, 0.5683], ["N", 0.8397, 0.5039, 0.5682], ["N", 0.0033, 0.8392, 0.5677], ["N", 0.0002, 0.3315, 0.5682], ["Ga", 0.1665, 0.6679, 0.5283], ["Ga", 0.3339, 0.0005, 0.5296], ["Ga", 0.1685, 0.1673, 0.5293], ["Ga", 0.3333, 0.5, 0.5287], ["Ga", 0.5002, 0.8339, 0.5286], ["Ga", 0.5006, 0.3359, 0.5287], ["Ga", 0.6686, 0.6669, 0.5276], ["Ga", 0.8321, 0.9979, 0.5288], ["Ga", 0.6665, 0.1679, 0.528], ["Ga", 0.834, 0.5006, 0.5281], ["Ga", 0.0002, 0.8336, 0.528], ["Ga", 0.0003, 0.3335, 0.5279], ["N", 0.0, 0.5, 0.5153], ["N", 0.1667, 0.8333, 0.5153], ["N", 0.0, 0.0, 0.5153], ["N", 0.1667, 0.3333, 0.5153], ["N", 0.3333, 0.6667, 0.5153], ["N", 0.3333, 0.1667, 0.5153], ["N", 0.5, 0.5, 0.5153], ["N", 0.6667, 0.8333, 0.5153], ["N", 0.5, 0.0, 0.5153], ["N", 0.6667, 0.3333, 0.5153], ["N", 0.8333, 0.6667, 0.5153], ["N", 0.8333, 0.1667, 0.5153], ["Ga", 0.0, 0.5, 0.4747], ["Ga", 0.1667, 0.8333, 0.4747], ["Ga", 0.0, 0.0, 0.4747], ["Ga", 0.1667, 0.3333, 0.4747], ["Ga", 0.3333, 0.6667, 0.4747], ["Ga", 0.3333, 0.1667, 0.4747], ["Ga", 0.5, 0.5, 0.4747], ["Ga", 0.6667, 0.8333, 0.4747], ["Ga", 0.5, 0.0, 0.4747], ["Ga", 0.6667, 0.3333, 0.4747], ["Ga", 0.8333, 0.6667, 0.4747], ["Ga", 0.8333, 0.1667, 0.4747], ["N", 0.1667, 0.6667, 0.4614], ["N", 0.3333, 1.0, 0.4614], ["N", 0.1667, 0.1667, 0.4614], ["N", 0.3333, 0.5, 0.4614], ["N", 0.5, 0.8333, 0.4614], ["N", 0.5, 0.3333, 0.4614], ["N", 0.6667, 0.6667, 0.4614], ["N", 0.8333, 1.0, 0.4614], ["N", 0.6667, 0.1667, 0.4614], ["N", 0.8333, 0.5, 0.4614], ["N", 0.0, 0.8333, 0.4614], ["N", 1.0, 0.3333, 0.4614], ["Ga", 0.1667, 0.6667, 0.4208], ["Ga", 0.3333, 1.0, 0.4208], ["Ga", 0.1667, 0.1667, 0.4208], ["Ga", 0.3333, 0.5, 0.4208], ["Ga", 0.5, 0.8333, 0.4208], ["Ga", 0.5, 0.3333, 0.4208], ["Ga", 0.6667, 0.6667, 0.4208], ["Ga", 0.8333, 1.0, 0.4208], ["Ga", 0.6667, 0.1667, 0.4208], ["Ga", 0.8333, 0.5, 0.4208], ["Ga", 0.0, 0.8333, 0.4208], ["Ga", 1.0, 0.3333, 0.4208], ["N", 0.0, 0.5, 0.4075], ["N", 0.1667, 0.8333, 0.4075], ["N", 0.0, 0.0, 0.4075], ["N", 0.1667, 0.3333, 0.4075], ["N", 0.3333, 0.6667, 0.4075], ["N", 0.3333, 0.1667, 0.4075], ["N", 0.5, 0.5, 0.4075], ["N", 0.6667, 0.8333, 0.4075], ["N", 0.5, 0.0, 0.4075], ["N", 0.6667, 0.3333, 0.4075], ["N", 0.8333, 0.6667, 0.4075], ["N", 0.8333, 0.1667, 0.4075], ["Ga", 0.0, 0.5, 0.3668], ["Ga", 0.1667, 0.8333, 0.3668], ["Ga", 0.0, 0.0, 0.3668], ["Ga", 0.1667, 0.3333, 0.3668], ["Ga", 0.3333, 0.6667, 0.3668], ["Ga", 0.3333, 0.1667, 0.3668], ["Ga", 0.5, 0.5, 0.3668], ["Ga", 0.6667, 0.8333, 0.3668], ["Ga", 0.5, 0.0, 0.3668], ["Ga", 0.6667, 0.3333, 0.3668], ["Ga", 0.8333, 0.6667, 0.3668], ["Ga", 0.8333, 0.1667, 0.3668], ["N", 0.1667, 0.6667, 0.3536], ["N", 0.3333, 1.0, 0.3536], ["N", 0.1667, 0.1667, 0.3536], ["N", 0.3333, 0.5, 0.3536], ["N", 0.5, 0.8333, 0.3536], ["N", 0.5, 0.3333, 0.3536], ["N", 0.6667, 0.6667, 0.3536], ["N", 0.8333, 1.0, 0.3536], ["N", 0.6667, 0.1667, 0.3536], ["N", 0.8333, 0.5, 0.3536], ["N", 0.0, 0.8333, 0.3536], ["N", 1.0, 0.3333, 0.3536], ["H", 0.3333, 1.0, 0.3324], ["H", 0.1667, 0.1667, 0.3324], ["H", 0.3333, 0.5, 0.3324], ["H", 0.5, 0.8333, 0.3324], ["H", 0.6667, 0.6667, 0.3324], ["H", 0.6667, 0.1667, 0.3324], ["H", 0.8333, 0.5, 0.3324], ["H", 0.0, 0.8333, 0.3324], ["H", 1.0, 0.3333, 0.3324], ["Ga", 0.0039, 0.5061, 0.9999], ["Ga", 0.164, 0.8358, 0.9989], ["Ga", 0.9966, 0.9954, 0.0052], ["Ga", 0.1638, 0.336, 0.0017], ["Ga", 0.327, 0.6665, 0.9995], ["Ga", 0.3358, 0.1673, 0.9999], ["Ga", 0.499, 0.4969, 0.0008], ["Ga", 0.6749, 0.8339, 0.9986], ["Ga", 0.4951, 0.999, 0.9978], ["Ga", 0.6672, 0.3331, 0.9983], ["Ga", 0.8295, 0.663, 0.0022], ["Ga", 0.8381, 0.1671, 0.0001], ["N", 0.166, 0.6732, 0.0144], ["N", 0.3337, 0.0011, 0.0137], ["N", 0.1654, 0.1655, 0.0127], ["N", 0.3327, 0.501, 0.0132], ["N", 0.5035, 0.8337, 0.0103], ["N", 0.5013, 0.3306, 0.014], ["N", 0.6624, 0.6648, 0.0142], ["N", 0.8331, 0.0013, 0.0145], ["N", 0.6669, 0.1638, 0.0108], ["N", 0.8331, 0.4976, 0.0133], ["N", 0.9948, 0.8297, 0.0146], ["N", 0.997, 0.3355, 0.0143], ["Ga", 0.1665, 0.6677, 0.054], ["Ga", 0.3335, 0.9999, 0.0536], ["Ga", 0.168, 0.1674, 0.0542], ["Ga", 0.334, 0.501, 0.0538], ["Ga", 0.5006, 0.8336, 0.0525], ["Ga", 0.5008, 0.333, 0.0539], ["Ga", 0.6658, 0.6666, 0.0541], ["Ga", 0.832, 0.9999, 0.0548], ["Ga", 0.6661, 0.1663, 0.0528], ["Ga", 0.8334, 0.4989, 0.0537], ["Ga", 0.0, 0.8318, 0.0548], ["Ga", 0.9992, 0.334, 0.0542], ["N", 0.0, 0.5, 0.0672], ["N", 0.1667, 0.8333, 0.0672], ["N", 0.0, 0.0, 0.0672], ["N", 0.1667, 0.3333, 0.0672], ["N", 0.3333, 0.6667, 0.0672], ["N", 0.3333, 0.1667, 0.0672], ["N", 0.5, 0.5, 0.0672], ["N", 0.6667, 0.8333, 0.0672], ["N", 0.5, 0.0, 0.0672], ["N", 0.6667, 0.3333, 0.0672], ["N", 0.8333, 0.6667, 0.0672], ["N", 0.8333, 0.1667, 0.0672], ["Ga", 0.0, 0.5, 0.1078], ["Ga", 0.1667, 0.8333, 0.1078], ["Ga", 0.0, 0.0, 0.1078], ["Ga", 0.1667, 0.3333, 0.1078], ["Ga", 0.3333, 0.6667, 0.1078], ["Ga", 0.3333, 0.1667, 0.1078], ["Ga", 0.5, 0.5, 0.1078], ["Ga", 0.6667, 0.8333, 0.1078], ["Ga", 0.5, 0.0, 0.1078], ["Ga", 0.6667, 0.3333, 0.1078], ["Ga", 0.8333, 0.6667, 0.1078], ["Ga", 0.8333, 0.1667, 0.1078], ["N", 0.1667, 0.6667, 0.1211], ["N", 0.3333, 1.0, 0.1211], ["N", 0.1667, 0.1667, 0.1211], ["N", 0.3333, 0.5, 0.1211], ["N", 0.5, 0.8333, 0.1211], ["N", 0.5, 0.3333, 0.1211], ["N", 0.6667, 0.6667, 0.1211], ["N", 0.8333, 1.0, 0.1211], ["N", 0.6667, 0.1667, 0.1211], ["N", 0.8333, 0.5, 0.1211], ["N", 0.0, 0.8333, 0.1211], ["N", 1.0, 0.3333, 0.1211], ["Ga", 0.1667, 0.6667, 0.1618], ["Ga", 0.3333, 1.0, 0.1618], ["Ga", 0.1667, 0.1667, 0.1618], ["Ga", 0.3333, 0.5, 0.1618], ["Ga", 0.5, 0.8333, 0.1618], ["Ga", 0.5, 0.3333, 0.1618], ["Ga", 0.6667, 0.6667, 0.1618], ["Ga", 0.8333, 1.0, 0.1618], ["Ga", 0.6667, 0.1667, 0.1618], ["Ga", 0.8333, 0.5, 0.1618], ["Ga", 0.0, 0.8333, 0.1618], ["Ga", 1.0, 0.3333, 0.1618], ["N", 0.0, 0.5, 0.1751], ["N", 0.1667, 0.8333, 0.1751], ["N", 0.0, 0.0, 0.1751], ["N", 0.1667, 0.3333, 0.1751], ["N", 0.3333, 0.6667, 0.1751], ["N", 0.3333, 0.1667, 0.1751], ["N", 0.5, 0.5, 0.1751], ["N", 0.6667, 0.8333, 0.1751], ["N", 0.5, 0.0, 0.1751], ["N", 0.6667, 0.3333, 0.1751], ["N", 0.8333, 0.6667, 0.1751], ["N", 0.8333, 0.1667, 0.1751], ["Ga", 0.0, 0.5, 0.2157], ["Ga", 0.1667, 0.8333, 0.2157], ["Ga", 0.0, 0.0, 0.2157], ["Ga", 0.1667, 0.3333, 0.2157], ["Ga", 0.3333, 0.6667, 0.2157], ["Ga", 0.3333, 0.1667, 0.2157], ["Ga", 0.5, 0.5, 0.2157], ["Ga", 0.6667, 0.8333, 0.2157], ["Ga", 0.5, 0.0, 0.2157], ["Ga", 0.6667, 0.3333, 0.2157], ["Ga", 0.8333, 0.6667, 0.2157], ["Ga", 0.8333, 0.1667, 0.2157], ["N", 0.1667, 0.6667, 0.229], ["N", 0.3333, 1.0, 0.229], ["N", 0.1667, 0.1667, 0.229], ["N", 0.3333, 0.5, 0.229], ["N", 0.5, 0.8333, 0.229], ["N", 0.5, 0.3333, 0.229], ["N", 0.6667, 0.6667, 0.229], ["N", 0.8333, 1.0, 0.229], ["N", 0.6667, 0.1667, 0.229], ["N", 0.8333, 0.5, 0.229], ["N", 0.0, 0.8333, 0.229], ["N", 1.0, 0.3333, 0.229], ["H", 0.3333, 1.0, 0.2502], ["H", 0.1667, 0.1667, 0.2502], ["H", 0.3333, 0.5, 0.2502], ["H", 0.5, 0.8333, 0.2502], ["H", 0.6667, 0.6667, 0.2502], ["H", 0.6667, 0.1667, 0.2502], ["H", 0.8333, 0.5, 0.2502], ["H", 0.0, 0.8333, 0.2502], ["H", 1.0, 0.3333, 0.2502], ["O", 0.6962, 0.6746, 0.9272], ["O", 0.534, 0.8139, 0.6625], ["B", 0.0612, 0.1724, 0.7643], ["O", 0.3806, 0.2457, 0.8153], ["O", 0.4611, 0.4007, 0.7774], ["O", 0.6223, 0.1953, 0.7015], ["Al", 0.9893, 0.7348, 0.6893], ["Al", 0.9113, 0.4909, 0.7375], ["B", 0.4518, 0.3564, 0.7517], ["O", 0.402, 0.8596, 0.9199], ["O", 0.8367, 0.8735, 0.8115], ["O", 0.4329, 0.7824, 0.8166], ["O", 0.6069, 0.4546, 0.6952], ["B", 0.732, 0.0824, 0.8065], ["B", 0.3572, 0.1209, 0.8943], ["O", 0.285, 0.6628, 0.963], ["O", 0.2998, 0.6574, 0.6192], ["Al", 0.9835, 0.9047, 0.7949], ["O", 0.2784, 0.8765, 0.8418], ["Al", 0.515, 0.3471, 0.8807], ["O", 0.2055, 0.4211, 0.7156], ["O", 0.2412, 0.2789, 0.922], ["Al", 0.2687, 0.547, 0.6904], ["O", 0.5561, 0.2389, 0.6602], ["O", 0.5058, 0.4726, 0.9637], ["B", 0.9856, 0.4974, 0.6827], ["O", 0.3183, 0.1961, 0.8749], ["O", 0.4893, 0.5046, 0.8722], ["B", 0.7586, 0.7369, 0.9519], ["O", 0.9927, 0.3938, 0.7996], ["B", 0.4405, 0.1165, 0.7525], ["O", 0.8272, 0.4279, 0.8243], ["O", 0.4308, 0.2211, 0.6195], ["O", 0.7424, 0.2296, 0.9274], ["B", 0.8224, 0.9495, 0.8317], ["O", 0.5599, 0.9511, 0.702], ["Al", 0.8768, 0.5179, 0.6379], ["O", 0.7288, 0.0962, 0.7346], ["Al", 0.4489, 0.677, 0.6399], ["O", 0.767, 0.0075, 0.8969], ["B", 0.4868, 0.8272, 0.6886], ["O", 0.4383, 0.9915, 0.96], ["B", 0.7453, 0.3456, 0.9341], ["O", 0.1245, 0.3342, 0.6211], ["Al", 0.1642, 0.5028, 0.6367], ["O", 0.878, 0.6654, 0.6193], ["B", 0.5358, 0.8329, 0.7954], ["O", 0.5532, 0.6721, 0.6116], ["O", 0.7701, 0.8487, 0.9653], ["B", 0.0328, 0.699, 0.7839], ["Al", 0.2886, 0.0035, 0.9456], ["O", 0.7079, 0.1404, 0.6598], ["O", 0.3238, 0.5231, 0.657], ["O", 0.3354, 0.4935, 0.8241], ["O", 0.529, 0.4202, 0.9162], ["O", 0.6277, 0.9722, 0.7928], ["B", 0.4919, 0.934, 0.9405], ["O", 0.1463, 0.8827, 0.9642], ["B", 0.6956, 0.4072, 0.8323], ["Al", 0.7776, 0.0993, 0.9307], ["Al", 0.2542, 0.1097, 0.7968], ["O", 0.0069, 0.2752, 0.9236], ["Al", 0.3497, 0.6921, 0.9079], ["O", 0.3766, 0.5535, 0.9186], ["O", 0.1921, 0.373, 0.8783], ["O", 0.3271, 0.6646, 0.8702], ["Al", 0.3365, 0.5065, 0.8594], ["O", 0.3439, 0.1754, 0.9612], ["B", 0.0162, 0.2601, 0.9509], ["B", 0.8573, 0.3447, 0.8091], ["B", 0.6373, 0.1919, 0.6736], ["O", 0.9316, 0.1428, 0.7577], ["Al", 0.3645, 0.6073, 0.7982], ["Al", 0.9861, 0.1797, 0.6348], ["B", 0.8548, 0.1959, 0.7434], ["O", 0.5732, 0.032, 0.6189], ["O", 0.9104, 0.3353, 0.7395], ["O", 0.8259, 0.1521, 0.6195], ["Al", 0.3904, 0.3316, 0.9416], ["O", 0.4944, 0.2605, 0.7422], ["O", 0.1008, 0.494, 0.6721], ["B", 0.239, 0.0156, 0.6998], ["O", 0.8191, 0.6729, 0.698], ["Al", 0.5185, 0.2798, 0.7038], ["B", 0.6228, 0.8983, 0.8853], ["B", 0.2572, 0.3682, 0.7334], ["B", 0.0801, 0.5053, 0.7842], ["O", 0.0839, 0.0836, 0.7826], ["Al", 0.1783, 0.21, 0.8886], ["O", 0.1402, 0.3378, 0.9643], ["O", 0.9909, 0.0897, 0.6641], ["O", 0.3675, 0.719, 0.6993], ["O", 0.7619, 0.4974, 0.7327], ["B", 0.6936, 0.1021, 0.6328], ["O", 0.6229, 0.96, 0.9448], ["O", 0.0103, 0.5765, 0.7694], ["O", 0.4954, 0.1855, 0.8965], ["O", 0.9813, 0.8676, 0.654], ["O", 0.0294, 0.5225, 0.9626], ["O", 0.755, 0.2136, 0.8007], ["B", 0.8743, 0.0054, 0.8808], ["O", 0.6865, 0.3695, 0.6207], ["O", 0.4898, 0.0418, 0.7405], ["Al", 0.399, 0.8224, 0.8505], ["O", 0.5161, 0.7269, 0.7789], ["O", 0.0083, 0.0765, 0.8862], ["B", 0.9887, 0.9888, 0.6476], ["O", 0.0038, 0.4908, 0.6193], ["O", 0.9921, 0.0309, 0.6192], ["O", 0.3331, 0.0688, 0.7701], ["O", 0.561, 0.9382, 0.8664], ["O", 0.1375, 0.8926, 0.7014], ["O", 0.5678, 0.7696, 0.8959], ["O", 0.3373, 0.1391, 0.6973], ["O", 0.624, 0.4214, 0.81], ["O", 0.8033, 0.651, 0.9643], ["B", 0.4885, 0.356, 0.8029], ["O", 0.2131, 0.5571, 0.7787], ["B", 0.7285, 0.5438, 0.7088], ["Al", 0.5423, 0.5987, 0.9048], ["O", 0.3945, 0.3964, 0.7309], ["O", 0.1425, 0.95, 0.8153], ["B", 0.5997, 0.0553, 0.7221], ["O", 0.7835, 0.4628, 0.9199], ["O", 0.675, 0.3535, 0.9603], ["O", 0.0176, 0.6832, 0.6559], ["O", 0.8909, 0.1546, 0.9629], ["O", 0.8215, 0.9137, 0.8588], ["O", 0.8149, 0.0677, 0.8257], ["B", 0.1569, 0.5867, 0.9501], ["Al", 0.1899, 0.4142, 0.9155], ["O", 0.8604, 0.4287, 0.6696], ["O", 0.0095, 0.5834, 0.7061], ["O", 0.131, 0.8569, 0.619], ["O", 0.9771, 0.7731, 0.7742], ["Al", 0.6785, 0.504, 0.9412], ["O", 0.1153, 0.7272, 0.8071], ["O", 0.1668, 0.5701, 0.9213], ["B", 0.5537, 0.2755, 0.6328], ["B", 0.0135, 0.7787, 0.6355], ["B", 0.1822, 0.8499, 0.8229], ["O", 0.6509, 0.3841, 0.8578], ["O", 0.2585, 0.0211, 0.9108], ["O", 0.1842, 0.2749, 0.7542]]}, "structure_after_r2scan": {"lattice_angstrom": [[9.567, 5.524, 0.0], [-9.567, 5.524, 0.0], [0.0, 0.0, 48.165]], "sites_fractional": [["Ga", 0.0024, 0.4987, 0.5812], ["Ga", 0.1655, 0.8354, 0.5841], ["Ga", 0.0006, 0.9975, 0.5813], ["Ga", 0.1646, 0.3309, 0.5822], ["Ga", 0.3282, 0.6679, 0.5819], ["Ga", 0.3487, 0.176, 0.5841], ["Ga", 0.5077, 0.5204, 0.5824], ["Ga", 0.6547, 0.8151, 0.5828], ["Ga", 0.508, 0.0031, 0.5829], ["Ga", 0.67, 0.3424, 0.5813], ["Ga", 0.843, 0.6684, 0.5821], ["Ga", 0.8293, 0.1636, 0.5802], ["N", 0.1646, 0.6696, 0.5686], ["N", 0.3386, 0.0026, 0.5712], ["N", 0.1735, 0.1675, 0.5708], ["N", 0.3309, 0.4995, 0.5697], ["N", 0.4985, 0.8321, 0.5693], ["N", 0.5057, 0.3485, 0.5692], ["N", 0.6793, 0.6685, 0.5674], ["N", 0.8262, 0.9921, 0.57], ["N", 0.668, 0.1734, 0.5686], ["N", 0.8383, 0.5012, 0.5683], ["N", 0.0023, 0.8362, 0.5681], ["N", 0.9988, 0.3289, 0.5682], ["Ga", 0.1663, 0.6677, 0.5286], ["Ga", 0.3337, 0.9999, 0.5297], ["Ga", 0.1685, 0.1671, 0.5293], ["Ga", 0.3331, 0.4997, 0.5288], ["Ga", 0.4999, 0.8334, 0.5287], ["Ga", 0.5007, 0.3358, 0.5288], ["Ga", 0.6688, 0.6669, 0.5278], ["Ga", 0.8317, 0.9977, 0.5289], ["Ga", 0.6665, 0.1677, 0.5282], ["Ga", 0.8339, 0.5004, 0.5282], ["Ga", 0.0001, 0.8332, 0.5283], ["Ga", 0.0, 0.3332, 0.5281], ["N", 0.0, 0.5, 0.5153], ["N", 0.1667, 0.8333, 0.5153], ["N", 0.0, 0.0, 0.5153], ["N", 0.1667, 0.3333, 0.5153], ["N", 0.3333, 0.6667, 0.5153], ["N", 0.3333, 0.1667, 0.5153], ["N", 0.5, 0.5, 0.5153], ["N", 0.6667, 0.8333, 0.5153], ["N", 0.5, 0.0, 0.5153], ["N", 0.6667, 0.3333, 0.5153], ["N", 0.8333, 0.6667, 0.5153], ["N", 0.8333, 0.1667, 0.5153], ["Ga", 0.0, 0.5, 0.4747], ["Ga", 0.1667, 0.8333, 0.4747], ["Ga", 0.0, 0.0, 0.4747], ["Ga", 0.1667, 0.3333, 0.4747], ["Ga", 0.3333, 0.6667, 0.4747], ["Ga", 0.3333, 0.1667, 0.4747], ["Ga", 0.5, 0.5, 0.4747], ["Ga", 0.6667, 0.8333, 0.4747], ["Ga", 0.5, 0.0, 0.4747], ["Ga", 0.6667, 0.3333, 0.4747], ["Ga", 0.8333, 0.6667, 0.4747], ["Ga", 0.8333, 0.1667, 0.4747], ["N", 0.1667, 0.6667, 0.4614], ["N", 0.3333, 1.0, 0.4614], ["N", 0.1667, 0.1667, 0.4614], ["N", 0.3333, 0.5, 0.4614], ["N", 0.5, 0.8333, 0.4614], ["N", 0.5, 0.3333, 0.4614], ["N", 0.6667, 0.6667, 0.4614], ["N", 0.8333, 1.0, 0.4614], ["N", 0.6667, 0.1667, 0.4614], ["N", 0.8333, 0.5, 0.4614], ["N", 0.0, 0.8333, 0.4614], ["N", 1.0, 0.3333, 0.4614], ["Ga", 0.1667, 0.6667, 0.4208], ["Ga", 0.3333, 1.0, 0.4208], ["Ga", 0.1667, 0.1667, 0.4208], ["Ga", 0.3333, 0.5, 0.4208], ["Ga", 0.5, 0.8333, 0.4208], ["Ga", 0.5, 0.3333, 0.4208], ["Ga", 0.6667, 0.6667, 0.4208], ["Ga", 0.8333, 1.0, 0.4208], ["Ga", 0.6667, 0.1667, 0.4208], ["Ga", 0.8333, 0.5, 0.4208], ["Ga", 0.0, 0.8333, 0.4208], ["Ga", 1.0, 0.3333, 0.4208], ["N", 0.0, 0.5, 0.4075], ["N", 0.1667, 0.8333, 0.4075], ["N", 0.0, 0.0, 0.4075], ["N", 0.1667, 0.3333, 0.4075], ["N", 0.3333, 0.6667, 0.4075], ["N", 0.3333, 0.1667, 0.4075], ["N", 0.5, 0.5, 0.4075], ["N", 0.6667, 0.8333, 0.4075], ["N", 0.5, 0.0, 0.4075], ["N", 0.6667, 0.3333, 0.4075], ["N", 0.8333, 0.6667, 0.4075], ["N", 0.8333, 0.1667, 0.4075], ["Ga", 0.0, 0.5, 0.3668], ["Ga", 0.1667, 0.8333, 0.3668], ["Ga", 0.0, 0.0, 0.3668], ["Ga", 0.1667, 0.3333, 0.3668], ["Ga", 0.3333, 0.6667, 0.3668], ["Ga", 0.3333, 0.1667, 0.3668], ["Ga", 0.5, 0.5, 0.3668], ["Ga", 0.6667, 0.8333, 0.3668], ["Ga", 0.5, 0.0, 0.3668], ["Ga", 0.6667, 0.3333, 0.3668], ["Ga", 0.8333, 0.6667, 0.3668], ["Ga", 0.8333, 0.1667, 0.3668], ["N", 0.1667, 0.6667, 0.3536], ["N", 0.3333, 1.0, 0.3536], ["N", 0.1667, 0.1667, 0.3536], ["N", 0.3333, 0.5, 0.3536], ["N", 0.5, 0.8333, 0.3536], ["N", 0.5, 0.3333, 0.3536], ["N", 0.6667, 0.6667, 0.3536], ["N", 0.8333, 1.0, 0.3536], ["N", 0.6667, 0.1667, 0.3536], ["N", 0.8333, 0.5, 0.3536], ["N", 0.0, 0.8333, 0.3536], ["N", 1.0, 0.3333, 0.3536], ["H", 0.3333, 1.0, 0.3324], ["H", 0.1667, 0.1667, 0.3324], ["H", 0.3333, 0.5, 0.3324], ["H", 0.5, 0.8333, 0.3324], ["H", 0.6667, 0.6667, 0.3324], ["H", 0.6667, 0.1667, 0.3324], ["H", 0.8333, 0.5, 0.3324], ["H", 0.0, 0.8333, 0.3324], ["H", 1.0, 0.3333, 0.3324], ["Ga", 0.0031, 0.5047, 0.9998], ["Ga", 0.1625, 0.8357, 0.9996], ["Ga", 0.9976, 0.9938, 0.0041], ["Ga", 0.1623, 0.3339, 0.0016], ["Ga", 0.3259, 0.6648, 0.9995], ["Ga", 0.3357, 0.1668, 1.0], ["Ga", 0.4981, 0.4954, 0.0007], ["Ga", 0.6735, 0.8321, 0.9985], ["Ga", 0.4935, 0.9973, 0.9976], ["Ga", 0.6668, 0.3316, 0.9984], ["Ga", 0.8283, 0.6615, 0.0022], ["Ga", 0.8368, 0.1648, 0.0004], ["N", 0.1653, 0.6723, 0.0144], ["N", 0.3336, 0.0008, 0.0139], ["N", 0.1652, 0.1646, 0.0128], ["N", 0.3314, 0.4993, 0.0131], ["N", 0.5023, 0.8325, 0.0103], ["N", 0.5017, 0.33, 0.014], ["N", 0.6614, 0.6634, 0.0143], ["N", 0.8332, 0.999, 0.0143], ["N", 0.6658, 0.1621, 0.0108], ["N", 0.8327, 0.4965, 0.0133], ["N", 0.9929, 0.828, 0.0148], ["N", 0.9962, 0.3341, 0.0142], ["Ga", 0.1663, 0.6677, 0.0539], ["Ga", 0.3336, 0.0, 0.0536], ["Ga", 0.1676, 0.167, 0.054], ["Ga", 0.3337, 0.5007, 0.0536], ["Ga", 0.5004, 0.8335, 0.0524], ["Ga", 0.5007, 0.3329, 0.0538], ["Ga", 0.6656, 0.6664, 0.0541], ["Ga", 0.8324, 0.9996, 0.0545], ["Ga", 0.6658, 0.166, 0.0527], ["Ga", 0.8334, 0.4989, 0.0536], ["Ga", 0.9996, 0.8318, 0.0548], ["Ga", 0.9991, 0.3339, 0.0541], ["N", 0.0, 0.5, 0.0672], ["N", 0.1667, 0.8333, 0.0672], ["N", 0.0, 0.0, 0.0672], ["N", 0.1667, 0.3333, 0.0672], ["N", 0.3333, 0.6667, 0.0672], ["N", 0.3333, 0.1667, 0.0672], ["N", 0.5, 0.5, 0.0672], ["N", 0.6667, 0.8333, 0.0672], ["N", 0.5, 0.0, 0.0672], ["N", 0.6667, 0.3333, 0.0672], ["N", 0.8333, 0.6667, 0.0672], ["N", 0.8333, 0.1667, 0.0672], ["Ga", 0.0, 0.5, 0.1078], ["Ga", 0.1667, 0.8333, 0.1078], ["Ga", 0.0, 0.0, 0.1078], ["Ga", 0.1667, 0.3333, 0.1078], ["Ga", 0.3333, 0.6667, 0.1078], ["Ga", 0.3333, 0.1667, 0.1078], ["Ga", 0.5, 0.5, 0.1078], ["Ga", 0.6667, 0.8333, 0.1078], ["Ga", 0.5, 0.0, 0.1078], ["Ga", 0.6667, 0.3333, 0.1078], ["Ga", 0.8333, 0.6667, 0.1078], ["Ga", 0.8333, 0.1667, 0.1078], ["N", 0.1667, 0.6667, 0.1211], ["N", 0.3333, 1.0, 0.1211], ["N", 0.1667, 0.1667, 0.1211], ["N", 0.3333, 0.5, 0.1211], ["N", 0.5, 0.8333, 0.1211], ["N", 0.5, 0.3333, 0.1211], ["N", 0.6667, 0.6667, 0.1211], ["N", 0.8333, 1.0, 0.1211], ["N", 0.6667, 0.1667, 0.1211], ["N", 0.8333, 0.5, 0.1211], ["N", 0.0, 0.8333, 0.1211], ["N", 1.0, 0.3333, 0.1211], ["Ga", 0.1667, 0.6667, 0.1618], ["Ga", 0.3333, 1.0, 0.1618], ["Ga", 0.1667, 0.1667, 0.1618], ["Ga", 0.3333, 0.5, 0.1618], ["Ga", 0.5, 0.8333, 0.1618], ["Ga", 0.5, 0.3333, 0.1618], ["Ga", 0.6667, 0.6667, 0.1618], ["Ga", 0.8333, 1.0, 0.1618], ["Ga", 0.6667, 0.1667, 0.1618], ["Ga", 0.8333, 0.5, 0.1618], ["Ga", 0.0, 0.8333, 0.1618], ["Ga", 1.0, 0.3333, 0.1618], ["N", 0.0, 0.5, 0.1751], ["N", 0.1667, 0.8333, 0.1751], ["N", 0.0, 0.0, 0.1751], ["N", 0.1667, 0.3333, 0.1751], ["N", 0.3333, 0.6667, 0.1751], ["N", 0.3333, 0.1667, 0.1751], ["N", 0.5, 0.5, 0.1751], ["N", 0.6667, 0.8333, 0.1751], ["N", 0.5, 0.0, 0.1751], ["N", 0.6667, 0.3333, 0.1751], ["N", 0.8333, 0.6667, 0.1751], ["N", 0.8333, 0.1667, 0.1751], ["Ga", 0.0, 0.5, 0.2157], ["Ga", 0.1667, 0.8333, 0.2157], ["Ga", 0.0, 0.0, 0.2157], ["Ga", 0.1667, 0.3333, 0.2157], ["Ga", 0.3333, 0.6667, 0.2157], ["Ga", 0.3333, 0.1667, 0.2157], ["Ga", 0.5, 0.5, 0.2157], ["Ga", 0.6667, 0.8333, 0.2157], ["Ga", 0.5, 0.0, 0.2157], ["Ga", 0.6667, 0.3333, 0.2157], ["Ga", 0.8333, 0.6667, 0.2157], ["Ga", 0.8333, 0.1667, 0.2157], ["N", 0.1667, 0.6667, 0.229], ["N", 0.3333, 1.0, 0.229], ["N", 0.1667, 0.1667, 0.229], ["N", 0.3333, 0.5, 0.229], ["N", 0.5, 0.8333, 0.229], ["N", 0.5, 0.3333, 0.229], ["N", 0.6667, 0.6667, 0.229], ["N", 0.8333, 1.0, 0.229], ["N", 0.6667, 0.1667, 0.229], ["N", 0.8333, 0.5, 0.229], ["N", 0.0, 0.8333, 0.229], ["N", 1.0, 0.3333, 0.229], ["H", 0.3333, 1.0, 0.2502], ["H", 0.1667, 0.1667, 0.2502], ["H", 0.3333, 0.5, 0.2502], ["H", 0.5, 0.8333, 0.2502], ["H", 0.6667, 0.6667, 0.2502], ["H", 0.6667, 0.1667, 0.2502], ["H", 0.8333, 0.5, 0.2502], ["H", 0.0, 0.8333, 0.2502], ["H", 1.0, 0.3333, 0.2502], ["O", 0.6927, 0.6664, 0.9269], ["O", 0.5218, 0.7971, 0.6638], ["B", 0.0481, 0.1328, 0.7633], ["O", 0.3633, 0.2166, 0.8165], ["O", 0.4305, 0.3644, 0.7776], ["O", 0.6187, 0.1861, 0.7012], ["Al", 0.983, 0.7084, 0.6916], ["Al", 0.9005, 0.4608, 0.7383], ["B", 0.4331, 0.3217, 0.7523], ["O", 0.3958, 0.8491, 0.9204], ["O", 0.8273, 0.8398, 0.8135], ["O", 0.4267, 0.7578, 0.8163], ["O", 0.599, 0.4357, 0.6966], ["B", 0.7294, 0.0556, 0.8079], ["B", 0.3566, 0.1133, 0.8942], ["O", 0.2829, 0.6559, 0.963], ["O", 0.2956, 0.6474, 0.6195], ["Al", 0.9709, 0.872, 0.7956], ["O", 0.2725, 0.8533, 0.8416], ["Al", 0.512, 0.3379, 0.8802], ["O", 0.1949, 0.3849, 0.7134], ["O", 0.2344, 0.2672, 0.9219], ["Al", 0.2595, 0.5205, 0.6904], ["O", 0.5487, 0.221, 0.659], ["O", 0.5035, 0.4683, 0.9637], ["B", 0.9767, 0.4738, 0.6826], ["O", 0.3162, 0.1889, 0.8752], ["O", 0.4863, 0.4955, 0.8724], ["B", 0.754, 0.7307, 0.9515], ["O", 0.9824, 0.3668, 0.801], ["B", 0.4296, 0.0868, 0.7542], ["O", 0.8133, 0.4084, 0.8222], ["O", 0.4269, 0.2172, 0.6191], ["O", 0.7434, 0.2273, 0.9269], ["B", 0.8165, 0.9208, 0.8331], ["O", 0.5553, 0.9187, 0.7056], ["Al", 0.8718, 0.5074, 0.638], ["O", 0.7155, 0.0682, 0.7386], ["Al", 0.4433, 0.6648, 0.6402], ["O", 0.7611, 0.9945, 0.8971], ["B", 0.4769, 0.8005, 0.6905], ["O", 0.4314, 0.9843, 0.9602], ["B", 0.7469, 0.3434, 0.9337], ["O", 0.1208, 0.3249, 0.6209], ["Al", 0.1595, 0.4921, 0.6366], ["O", 0.8744, 0.6564, 0.6197], ["B", 0.53, 0.8072, 0.7952], ["O", 0.5501, 0.6664, 0.6119], ["O", 0.7625, 0.8418, 0.9647], ["B", 0.0246, 0.6685, 0.7844], ["Al", 0.2851, 0.0033, 0.9461], ["O", 0.7011, 0.1241, 0.6604], ["O", 0.3183, 0.5086, 0.6566], ["O", 0.3336, 0.4735, 0.824], ["O", 0.5263, 0.4107, 0.9162], ["O", 0.6276, 0.945, 0.7937], ["B", 0.4863, 0.9284, 0.9403], ["O", 0.1421, 0.8893, 0.9655], ["B", 0.6833, 0.39, 0.8307], ["Al", 0.7764, 0.0957, 0.9302], ["Al", 0.241, 0.078, 0.7979], ["O", 0.0007, 0.2629, 0.9235], ["Al", 0.3526, 0.6836, 0.9081], ["O", 0.372, 0.5392, 0.9194], ["O", 0.1875, 0.3605, 0.8781], ["O", 0.3256, 0.649, 0.8704], ["Al", 0.3325, 0.4915, 0.859], ["O", 0.3441, 0.1757, 0.9614], ["B", 0.0125, 0.2521, 0.9509], ["B", 0.8458, 0.32, 0.8096], ["B", 0.63, 0.1783, 0.6739], ["O", 0.92, 0.1152, 0.7604], ["Al", 0.3556, 0.5828, 0.7976], ["Al", 0.9832, 0.1712, 0.6351], ["B", 0.8447, 0.1677, 0.746], ["O", 0.5707, 0.019, 0.6189], ["O", 0.9, 0.3059, 0.7411], ["O", 0.8235, 0.1455, 0.6199], ["Al", 0.3862, 0.3297, 0.9413], ["O", 0.4832, 0.23, 0.7442], ["O", 0.0927, 0.4723, 0.672], ["B", 0.2318, 0.9914, 0.7004], ["O", 0.8142, 0.6527, 0.7001], ["Al", 0.5115, 0.2608, 0.7057], ["B", 0.6175, 0.8859, 0.8858], ["B", 0.2419, 0.3239, 0.7303], ["B", 0.069, 0.4737, 0.7845], ["O", 0.0725, 0.0511, 0.7829], ["Al", 0.1725, 0.1972, 0.8884], ["O", 0.1367, 0.3304, 0.9642], ["O", 0.986, 0.0794, 0.6642], ["O", 0.3576, 0.6903, 0.701], ["O", 0.7534, 0.4716, 0.7337], ["B", 0.6897, 0.091, 0.6332], ["O", 0.6195, 0.9607, 0.9448], ["O", 0.0011, 0.5461, 0.77], ["O", 0.495, 0.1773, 0.8959], ["O", 0.9771, 0.8588, 0.654], ["O", 0.0283, 0.5173, 0.9625], ["O", 0.7452, 0.185, 0.8034], ["B", 0.8677, 0.9891, 0.8812], ["O", 0.6833, 0.3625, 0.6208], ["O", 0.4762, 0.0091, 0.742], ["Al", 0.3958, 0.803, 0.8498], ["O", 0.506, 0.7014, 0.778], ["O", 0.002, 0.0641, 0.8864], ["B", 0.9858, 0.9797, 0.6476], ["O", 0.0014, 0.4839, 0.6194], ["O", 0.9916, 0.0247, 0.6191], ["O", 0.3245, 0.0383, 0.7722], ["O", 0.5578, 0.9205, 0.8656], ["O", 0.1307, 0.8684, 0.7029], ["O", 0.5581, 0.7598, 0.8984], ["O", 0.3311, 0.1145, 0.6982], ["O", 0.6044, 0.3958, 0.8088], ["O", 0.7991, 0.646, 0.9644], ["B", 0.467, 0.3269, 0.8032], ["O", 0.2014, 0.5217, 0.7785], ["B", 0.7213, 0.522, 0.7102], ["Al", 0.538, 0.5877, 0.9048], ["O", 0.3823, 0.3601, 0.7301], ["O", 0.129, 0.9184, 0.8161], ["B", 0.5852, 0.0071, 0.7275], ["O", 0.7853, 0.4617, 0.9201], ["O", 0.6749, 0.3491, 0.9603], ["O", 0.01, 0.6709, 0.657], ["O", 0.8868, 0.1496, 0.9632], ["O", 0.8132, 0.8889, 0.8606], ["O", 0.8138, 0.0413, 0.8267], ["B", 0.1557, 0.5792, 0.9498], ["Al", 0.184, 0.4029, 0.9148], ["O", 0.8542, 0.4133, 0.6689], ["O", 0.9998, 0.555, 0.7068], ["O", 0.1293, 0.8435, 0.6201], ["O", 0.967, 0.7415, 0.7749], ["Al", 0.6757, 0.4974, 0.9412], ["O", 0.1093, 0.6982, 0.8074], ["O", 0.1659, 0.5604, 0.9213], ["B", 0.5493, 0.2657, 0.6327], ["B", 0.0096, 0.769, 0.6365], ["B", 0.174, 0.8215, 0.8229], ["O", 0.646, 0.3772, 0.8568], ["O", 0.2582, 0.0155, 0.9112], ["O", 0.164, 0.216, 0.7483]]}, "definitions": "The barrier for holes is the channel's valence edge less the insulator's, and that for electrons is the insulator's conduction edge less the channel's. By our own rule, the glass's valence edge passes over one filled level for every 20 anions, which in oxides usually puts it 0.2 to 0.7 eV under the highest, and with nitrogen can put it further. Its conduction edge passes over up to as many empty levels that are spread over fewer than ten atoms.", "run_times": ["r²SCAN and HSE06 on the channel's crystal (4 atoms): 11 s on 16 vCPUs (Intel Xeon).", "melt, quench and vibrations of the glass with PET-MAD, 6 runs (125 atoms): 2,730 to 4,845 s each on 4 vCPUs (AMD EPYC).", "r²SCAN relaxation of the glass in the DFT code, 6 runs (125 atoms): 120 to 436 s each on 16 vCPUs (AMD EPYC, Intel Xeon).", "levels of the glass in the DFT code, once with HSE06 and twice with dielectric-dependent PBE0, 6 runs (125 atoms): 251 to 324 s each on 16 vCPUs (AMD EPYC, Intel Xeon).", "melt and quench of the insulator on the channel with PET-MAD, 10 runs (312 atoms): 1,306 to 6,150 s each on 16 vCPUs (AMD EPYC, Intel Xeon).", "r²SCAN relaxation of the stack in the DFT code, 10 runs (402 atoms): 336 to 803 s each on 16 vCPUs (AMD EPYC, Intel Xeon)."]}